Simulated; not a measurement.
{"formula": "AgIn3Sn2", "space_group": "Cmmm", "property": "Bader charges", "method": {"name": "r²SCAN, with Bader's analysis of the density", "program": "our DFT code", "known_error": "In our tests on over 100 crystals, our DFT code's and VASP's mean charges of an element differed by 0.01 e in the median, and by about 0.3 e at most, in perchlorates, where our DFT code's match a calculation with all the electrons."}, "notes": ["Sites are numbered by element in the order of the structure's list, and are given only where an element's atoms differ by 0.05 e or more.", "A Bader charge is not an oxidation state: in a salt it's usually smaller, and in an alloy it also counts how the atoms share the space.", "Our own script averages the atoms' charges, and gives any maximum of the density on a bond between two like atoms of a non-metal or metalloid to those atoms.", "Electrons between the atoms, as in an electride, count as an atom's unless the density has a maximum there.", "The values leave out spin–orbit coupling.", "The remaining notes are on the crystal's structure and ground state.", "r²SCAN puts grey tin, the reference for Sn, about 0.1 eV per atom too far below white tin, the metal (against the real difference in Mehl et al., arXiv:2010.07168). So a metal's formation energy can be about 0.1 eV too high for each Sn atom, as our fit to measured intermetallics also finds, with a wide scatter. That changes its energy above the hull only where elemental Sn is a competing phase."], "values": {"mean_charges_e": {"Ag": -0.29, "In": 0.13, "Sn": -0.05}, "charges_of_unlike_sites_e": {"In1": 0.18, "In2": 0.11}, "mean_basin_volumes_Å3": {"Ag": 21.5, "In": 25.7, "Sn": 26.7}}, "structure": {"cell": {"a": 5.319, "b": 17.003, "c": 3.36}, "sites": [["Ag", "2a", 0, 0, 0], ["In", "2c", 0.5, 0, 0.5], ["In", "4i", 0, 0.3138, 0], ["Sn", "4j", 0, 0.1406, 0.5]], "relaxed_in": "r²SCAN", "starting_structure": "a calculated one from the Alexandria database"}, "ground_state": {"method": "r²SCAN", "program": "our DFT code", "energy_above_hull_meV_per_atom": 135, "magnetic_order": "none"}, "run_times": {"this_property": ["Our DFT code, r²SCAN single point with Bader charges (6 atoms, 540 k-points): 20 s on 4 vCPUs (AMD EPYC)."]}}